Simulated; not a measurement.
{"formula": "V8Mn2Fe", "space_group": "C2/m", "property": "magnetic ground state among collinear orders", "method": {"name": "r²SCAN", "program": "dft", "known_error": "On metals of V to Ni other than oxides and halides in our tests, it told rightly whether a magnet has a net moment or is an antiferromagnet in 82 of 96, made strong magnets' net moments 14% too large on average, and gave moments to 13 of 22 that have no magnetic order. Its competing phases and elements may have used any of our builds. Put on one zero, their energies agreed within 0.13 meV per atom in nine of ten, but about one magnetic run in fifty ended in another state."}, "notes": ["The moments are spins alone, and a site's is that within a sphere whose radius is about 0.4 of its atom's shortest bond.", "A label such as V1 counts that element's sites, in the structure's order.", "The polarisation is averaged over about 0.1 eV.", "Moments that are too large can reverse the polarisation's sign, as they do in iron.", "r²SCAN puts the magnetic metals Cr, Fe and Co too low in energy beside many of their compounds, so one that has been made can seem unstable, most of all where that element is among its competing phases.", "In our tests r²SCAN made most magnetic metals' net moments too large, a few by over half. A weak moment can be several times too large, and even a large one may not be real."], "caution": "Some of these results are doubtful; see the notes after them.", "values": {"magnetic_order": "ferrimagnetic", "kind_of_order_is_decided_in_this_method": true, "net_moment_μB_per_formula_unit": 0.32, "magnetisation_T": 0.027, "site_moments_μB": {"V1": 0.76, "V2": 0.28, "V3": 0.95, "V4": -0.26, "Mn": -1.25, "Fe": -1.47}, "spin_polarisation_at_fermi_level_percent": 4, "list_of_orders": [{"order": "the ground state's order (spins opposed in all of the Mn–V1 pairs at 2.50 Å, none of the V2–V2 pairs at 2.51 Å, all of the Fe–V3 pairs at 2.52 Å and none of the Fe–Fe pairs at 6.44 Å)", "energy_meV_per_magnetic_atom": 0}, {"order": "spins opposed in all of the Mn–V1 pairs at 2.50 Å, all of the V2–V2 pairs at 2.51 Å, all of the Fe–V3 pairs at 2.52 Å and all of the Fe–Fe pairs at 6.44 Å (0.5 to 0.9 μB on V)", "energy_meV_per_magnetic_atom": 0.9}, {"order": "spins opposed in all of the Fe–V3 pairs at 2.52 Å and 2/3 of the Fe–Fe pairs at 6.44 Å (0.2 μB on only 1/4 of the V, 0.1 μB on Mn and 0.5 μB on Fe)", "energy_meV_per_magnetic_atom": 13.0}]}, "structure": {"cell": {"a": 12.22, "b": 4.081, "c": 6.427, "beta": 121.09}, "sites": [["V", "4i", 0.0936, 0, 0.4534], ["V", "4i", 0.1808, 0, 0.9149], ["V", "4i", 0.3628, 0, 0.8143], ["V", "4i", 0.4525, 0, 0.2739], ["Mn", "4i", 0.2722, 0, 0.3656], ["Fe", "2a", 0, 0, 0]], "relaxed_in": "r²SCAN", "starting_structure": "a calculated one from the Alexandria database"}, "ground_state": {"method": "r²SCAN", "program": "dft", "energy_above_hull_meV_per_atom": 21}, "notes_on_the_results": {"notes": ["By their coarse meshes of k-points, the list's energies can be several meV off.", "Spins are opposed in all of the Mn–V1 pairs at 2.50 Å and in all of the Mn–V3 pairs at 2.50 Å.", "This is the lowest state found from 78 collinear starts. The list's distances and energies, per magnetic atom, are from rougher runs with fewer k-points, on the structure relaxed from parallel spins. Some spins of a parallel start turned over by themselves, so there is no relaxed parallel state to compare with. The list leaves out further states, from +13.1 up. The atoms that count as magnetic here are half of the V, all of the Mn and all of the Fe."]}}